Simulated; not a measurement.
{"formula": "CaYPdPt", "space_group": "F-43m", "property": "relaxed structure and formation energy", "method": {"name": "r²SCAN", "program": "our DFT code", "known_error": "On alloys and other crystals with few anions or none in our tests, it missed measured formation enthalpies by 0.05 eV per atom and volumes by 1.5% on average. Its competing phases and elements may have used any of our builds. Put on one zero, their energies agreed within 0.13 meV per atom in nine of ten, but about one magnetic run in fifty ended in another state."}, "notes": ["A learned potential took the relaxation's first steps, and DFT finished it. No distortion of lower symmetry was looked for, except any that an order of spins or orbitals brings, so the crystal may be unstable against one.", "The values with spin–orbit coupling rest on a further run, with no atom moved. All the others leave it out. In our tests on six compounds, our DFT code and VASP differed by 0.01 eV per atom on average in the coupling's effect on the formation energy.", "The hull is built from a list of measured and predicted phases of these elements, in the same method. Most of those were relaxed by a learned potential and then loosely by DFT, which in a few left the potential's cell as it was.", "In our tests the cohesive energies of 22 transition metals missed by 0.4 eV per atom on average, and a compound carries its elements' errors in proportion.", "The states at the Fermi level are averaged over about 0.1 eV.", "Our list of phases has no other structure of this formula, so none was compared."], "values": {"formation_energy_eV_per_atom": -0.973, "energy_above_hull_meV_per_atom": 38, "cohesive_energy_eV_per_atom": 4.97, "band_gap_eV": 0.0, "states_at_fermi_level_per_eV_per_atom": 0.48, "unenhanced_sommerfeld_coefficient_mJ_per_K2_per_mol_of_atoms": 1.13, "density_g_per_cm3": 8.52, "volume_Å3_per_atom": 20.98, "magnetic_order": "none", "formation_energy_with_spin_orbit_eV_per_atom": -0.948, "band_gap_with_spin_orbit_eV": 0.0, "states_at_fermi_level_with_spin_orbit_per_eV_per_atom": 0.49, "dimensions_of_bonding": 3, "is_polar": false, "nearest_neighbours_Å": {"Ca–Pt": 3.01, "Y–Pd": 3.01}, "neighbours": {"Ca": "4 Pt at 3.01 Å, 4 Pd at 3.01 Å and 6 Y at 3.47 Å", "Y": "4 Pd at 3.01 Å, 4 Pt at 3.01 Å and 6 Ca at 3.47 Å", "Pd": "4 Y at 3.01 Å, 4 Ca at 3.01 Å and 6 Pt at 3.47 Å", "Pt": "4 Ca at 3.01 Å, 4 Y at 3.01 Å and 6 Pd at 3.47 Å"}, "lowest_mixture_of_other_formulas": [{"formula": "CaPd", "space_group": "Cmcm", "share_of_atoms": 0.5, "formation_energy_eV_per_atom": -0.67, "structure_is_by_analogy": true}, {"formula": "YPt", "space_group": "Pnma", "share_of_atoms": 0.5, "formation_energy_eV_per_atom": -1.351, "structure_is_from": "the Materials Project"}], "energy_above_that_mixture_meV_per_atom": 38}, "structure": {"cell": {"a": 6.949}, "sites": [["Ca", "4a", 0, 0, 0], ["Y", "4b", 0.5, 0.5, 0.5], ["Pd", "4c", 0.25, 0.25, 0.25], ["Pt", "4d", 0.75, 0.75, 0.75]], "relaxed_in": "r²SCAN", "before_relaxation": {"source": "a calculated one from the Alexandria database", "space_group": "F-43m", "cell": {"a": 6.994}, "sites": [["Ca", "4a", 0, 0, 0], ["Y", "4b", 0.5, 0.5, 0.5], ["Pd", "4c", 0.25, 0.25, 0.25], ["Pt", "4d", 0.75, 0.75, 0.75]]}}, "notes_on_the_results": {"notes": ["The formation energy is relative to fcc Ca, hcp Y (ferromagnetic in r²SCAN, unlike the real metal; the moments lower that metal by about 40 meV per Y atom), fcc Pd (ferromagnetic in r²SCAN, unlike the real metal; the moments lower that metal by about 10 meV per Pd atom) and fcc Pt.", "No lower state came from starting with parallel or opposed spins."]}, "run_times": {"relaxation_and_ground_state": ["The learned potential PET-MAD, first guess at the structure, which DFT may not use (4 atoms): 10 s on 4 vCPUs (AMD EPYC).", "Our DFT code, r²SCAN single point, 9 runs: from 6 s (4 atoms, 7×7×7 k-mesh, light settings) to 30 s (8 atoms, 256 k-points, spin-polarised, light settings) on 4 vCPUs (Intel Xeon), summing to 1.9 min.", "Our DFT code, r²SCAN relaxation, 2 runs (4 atoms): 9 s (432 k-points, 4 steps) and 18 s (14×14×14 k-mesh, 2 steps) on 4 vCPUs (Intel Xeon).", "Our DFT code, r²SCAN single point with band energies (4 atoms, 8×8×8 k-mesh, bands at 108 k-points): 15 s on 4 vCPUs (Intel Xeon).", "Our DFT code, r²SCAN single point with density of states (4 atoms, 12×12×12 k-mesh): 18 s on 4 vCPUs (Intel Xeon).", "Our DFT code, r²SCAN+SOC single point with density of states (4 atoms, 12×12×12 k-mesh): 20 s on 16 vCPUs (Intel Xeon).", "Together these used 18 vCPU-minutes."]}}